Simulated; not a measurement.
{"formula": "KPrS2", "space_group": "R-3m", "property": "infrared spectrum", "method": {"name": "r²SCAN+rVV10, from the harmonic vibrations at Γ and the Born charges, with the response to a field in r²SCAN", "program": "our DFT code", "known_error": "In our tests of r²SCAN on 200 measured infrared and Raman lines of 41 crystals, half of the frequencies were within 1.6% and nine in ten within 7%, soft ones worst, but no intensity was compared with a measurement; none of those tests used our PAW files with 4f in the core."}, "notes": ["By symmetry, the optical modes are A1g + Eg, seen in Raman spectra alone; and 2A2u + 2Eu, seen in infrared spectra alone.", "Only a few kinds of bond are examined in naming a mode's motion, so it may also stretch others.", "The lines are at their harmonic, transverse frequencies. Stability away from Γ wasn't calculated. Intensities are areas, averaged over directions and for a mole of the formula as it's written. A relative one has the largest as 100, and is null where symmetry forbids the line. Brackets give the direction of the field that is absorbed. Only the main shares of the kinetic energy are given.", "The remaining notes are on the crystal's structure and ground state.", "Pr is calculated as trivalent, with its 4f electrons held in the core, so their moment and levels are left out. Its PAW file is pslibrary's, regenerated with an added f projector that was set by agreement with VASP.", "The gap in r²SCAN+rVV10 is usually too narrow, but the 4f levels that are left out, above all Pr's and Tb's, can really lie inside a wide gap, and make the real one narrower still."], "caution": "The crystal's structure or ground state is in some doubt; see the notes after the results.", "structure": {"cell": {"a": 4.206, "c": 21.872}, "sites": [["K", "3a", 0, 0, 0], ["Pr", "3b", 0, 0, 0.5], ["S", "6c", 0, 0, 0.2375]], "relaxed_in": "r²SCAN+rVV10", "starting_structure": "a measured one from the Crystallography Open Database"}, "values": {"infrared_active_lines": 4, "strongest_line_cm-1": 174, "its_intensity_km_per_mol": 1236, "total_intensity_km_per_mol": 1556, "highest_polar_longitudinal_frequency_cm-1": 295, "lines": [{"frequency_cm-1": 102, "symmetry": "Eu (⊥ c)", "relative_intensity": 1, "raman_active": false, "kinetic_energy": "K 75%, Pr 25%"}, {"frequency_cm-1": 162, "symmetry": "A2u (∥ c)", "relative_intensity": 8, "raman_active": false, "kinetic_energy": "K 83%"}, {"frequency_cm-1": 174, "symmetry": "Eu (⊥ c)", "relative_intensity": 100, "raman_active": false, "kinetic_energy": "S 73%, Pr 17%", "motion": "stretches Pr–S"}, {"frequency_cm-1": 209, "symmetry": "Eg", "relative_intensity": null, "raman_active": true, "kinetic_energy": "S 100%", "motion": "stretches Pr–S"}, {"frequency_cm-1": 229, "symmetry": "A2u (∥ c)", "relative_intensity": 16, "raman_active": false, "kinetic_energy": "S 65%, Pr 34%", "motion": "stretches Pr–S"}, {"frequency_cm-1": 259, "symmetry": "A1g", "relative_intensity": null, "raman_active": true, "kinetic_energy": "S 100%"}]}, "ground_state": {"method": "r²SCAN+rVV10", "program": "our DFT code", "energy_above_hull_meV_per_atom": 0, "magnetic_order_without_4f_moments": "none"}, "notes_on_the_results": {"notes": ["The Born charges, as means over directions and each element's atoms, are 1.22 for K, 3.68 for Pr and −2.45 for S. A line's dipole needn't follow from the mean Born charges, since their principal values run from 1.01 to 1.63 for K, from 2.06 to 4.49 for Pr and from −2.75 to −1.85 for S.", "The remaining notes are on the crystal's structure and ground state.", "Learned potentials relaxed some other structures of this formula and put them higher, and DFT didn't calculate them, so one may still be lower."]}, "run_times": {"this_property": ["Our DFT code, r²SCAN+rVV10 finite-difference Γ-point phonons with their ground state (4 atoms, 196 k-points): 67 s on 16 vCPUs (Intel Xeon).", "Our DFT code, r²SCAN DFPT permittivity and Born charges with their ground state (4 atoms, 196 k-points, 256-point k-mesh for the field's response in a reduced basis, 672-point k-mesh for the sum of the electric susceptibility): 2.2 min on 4 vCPUs (AMD EPYC).", "Together these used 27 vCPU-minutes."]}}